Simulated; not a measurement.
{"formula": "InSb2Se4Br", "space_group": "C2/m", "property": "orbital make-up of the electronic states", "method": {"name": "r²SCAN+rVV10, with Löwdin's projections of the states", "program": "our DFT code", "known_error": "In our tests on 61 crystals, our DFT code and VASP agreed within 0.05 eV on a centre and 1 point on a share nine times in ten, but another choice of orbitals often changes a share by 10 to 60% of itself, and typically moves a centre by 0.1 eV, or by 0.3 for an early metal's d and 0.7 for a metal's p."}, "notes": ["Our DFT code projects the states on free atoms' orbitals, made orthogonal by Löwdin's method, and our own script averages over energy, so counts and shares are approximate.", "A shell's centre is the mean energy of the middle 80% of its filled states, over all its element's atoms, and its marks are the means around their 10% and 90% points. Its count includes its share of the bonds, so a formally empty shell has one too.", "Energies are from the valence-band top, and states are counted down to −17 eV. A shell may have gaps between its marks, so its centre is a mean and needn't be a level. Weight in a distant band can pull a mark far out, and the centre too.", "The shares of the highest filled and the lowest empty state are means over any states that are degenerate with them. Those within 0.3 eV can differ, since a flatter band nearby can outweigh that state.", "The rest of the states lies in shells that aren't named, such as most elements' outer s, or in no orbital, as between the atoms.", "These states are calculated without spin–orbit coupling, which would split Br 4p, In 5p, Sb 5p and Se 4p.", "The remaining notes are on the crystal's structure and ground state.", "The gap in r²SCAN+rVV10 is typically 20 to 30% too narrow, by our tests."], "values": {"filled_shells": {"In 5s": {"electrons_per_atom": 1.0, "centre_eV": -5.81, "lower_mark_eV": -11.9, "upper_mark_eV": -3.5}, "In 5p": {"electrons_per_atom": 1.6, "centre_eV": null, "lower_mark_eV": null, "upper_mark_eV": -1.6}, "Sb 5s": {"electrons_per_atom": 1.9, "centre_eV": -8.21, "lower_mark_eV": -12.3, "upper_mark_eV": -1.5}, "Sb 5p": {"electrons_per_atom": 2.5, "centre_eV": null, "lower_mark_eV": null, "upper_mark_eV": -1.4}, "Se 4p": {"electrons_per_atom": 4.4, "centre_eV": -2.36, "lower_mark_eV": -5.6, "upper_mark_eV": -0.5}, "Br 4p": {"electrons_per_atom": 5.4, "centre_eV": -2.46, "lower_mark_eV": -4.4, "upper_mark_eV": -1.2}}, "shares_within_0.3_eV_of_the_valence_band_top_percent": {"Se 4p": 77, "Sb 5s": 11, "Sb 5p": 6, "Br 4p": 3, "In 5p": 1, "the rest": 2}, "shares_within_0.3_eV_of_the_conduction_band_bottom_percent": {"Sb 5p": 55, "Se 4p": 20, "In 5s": 6, "Br 4p": 2, "Sb 5s": 2, "In 5p": 1, "the rest": 13}, "shares_of_the_highest_filled_state_percent": {"Se 4p": 78, "Sb 5s": 14, "Sb 5p": 3, "Br 4p": 2, "the rest": 3}, "shares_of_the_lowest_empty_state_percent": {"Sb 5p": 57, "Se 4p": 17, "In 5s": 8, "Br 4p": 3, "Sb 5s": 2, "the rest": 14}}, "structure": {"cell": {"a": 20.929, "b": 4.005, "c": 12.056, "beta": 118.65}, "sites": [["In", "4i", 0.1636, 0, 0.4394], ["Sb", "4i", 0.2038, 0, 0.0933], ["Sb", "4i", 0.4523, 0, 0.2222], ["Se", "4i", 0.0381, 0, 0.2162], ["Se", "4i", 0.1798, 0, 0.8594], ["Se", "4i", 0.2877, 0, 0.6556], ["Se", "4i", 0.4015, 0, 0.9768], ["Br", "4i", 0.395, 0, 0.4669]], "relaxed_in": "r²SCAN+rVV10", "starting_structure": "a measured one from the Crystallography Open Database"}, "ground_state": {"method": "r²SCAN+rVV10", "program": "our DFT code", "energy_above_hull_meV_per_atom": 0, "magnetic_order": "none"}, "notes_on_the_results": {"notes": ["Part of In 5p lies far down, among the s bands, which pull its lower mark down to −14.0 eV, and can pull its centre too, which comes out at −5.95 eV, so neither is given as a value.", "Part of Sb 5p lies far down, among the s bands, which pull its lower mark down to −10.5 eV, and can pull its centre too, which comes out at −3.74 eV, so neither is given as a value."]}, "run_times": {"this_property": ["Our DFT code, r²SCAN+rVV10 single point with density of states (16 atoms, 7×7×7 k-mesh, 15×15×15 k-mesh for the density of states): 6.3 min on 16 vCPUs (AMD EPYC)."]}}